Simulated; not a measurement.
{"formula": "LiTi2O4", "space_group": "P2/m", "property": "band gap", "method": {"name": "HSE06, without phonons or spin–orbit coupling", "program": "dft", "known_error": "In our tests HSE06 left no gap in two magnets that are measured to have one of about 1 eV or more."}, "notes": ["The calculation keeps the crystal's symmetry, so it could miss a gap that needs orbitals or charges to order, or atoms to pair.", "The remaining notes are on the crystal's structure and ground state.", "The crystal's structure is within 0.1 Å of space group C2/m.", "r²SCAN+U can choose the wrong magnetic order, or give one to a crystal that really has none.", "A U can give moments to a compound with one d electron that really has none, as it does the metal SrVO₃, and VO₂, whose ions really pair.", "With a U, an order of the d orbitals can distort a crystal far more than it really does."], "caution": "The crystal's structure or ground state is in some doubt; see the notes after the results.", "structure": {"cell": {"a": 5.99, "b": 5.915, "c": 8.477, "beta": 90.53}, "sites": [["Li", "2m", 0.2448, 0, 0.3725], ["Li", "2n", 0.2529, 0.5, 0.1234], ["Ti", "1a", 0, 0, 0], ["Ti", "1d", 0.5, 0, 0], ["Ti", "1f", 0, 0.5, 0.5], ["Ti", "1h", 0.5, 0.5, 0.5], ["Ti", "4o", 0.2533, 0.2521, 0.7505], ["O", "2m", 0.0269, 0, 0.7656], ["O", "2m", 0.4809, 0, 0.767], ["O", "2n", 0.0235, 0.5, 0.7335], ["O", "2n", 0.4762, 0.5, 0.7391], ["O", "4o", 0.2452, 0.2748, 0.5146], ["O", "4o", 0.2582, 0.2298, 0.9821]], "relaxed_in": "r²SCAN+U (U = 1.4 eV on Ti)", "starting_structure": "a measured one from the Crystallography Open Database"}, "values": {"band_gap_eV": 0.0, "sizes_of_the_largest_moments_within_atomic_spheres_μB": {"Ti": 0.6}}, "ground_state": {"method": "r²SCAN+U", "program": "dft", "energy_above_hull_meV_per_atom": 2, "band_gap_eV": 0.0, "magnetic_order": "ferrimagnetic", "kind_of_order_is_decided_in_this_method": false}, "notes_on_the_results": {"notes": ["The valence and conduction bands overlap, by at least 0.07 eV.", "It isn't counted as a half-metal in HSE06: the minority spin has a gap of 0.74 eV, but the Fermi level lies at or beyond its upper edge.", "The remaining notes are on the crystal's structure and ground state.", "The crystal's relaxation began in space group Fd-3m with 14 atoms in the primitive cell, and didn't keep that symmetry.", "One compound that might be among its lowest competing phases, Li₅Ti₁₂O₂₄ (from the Materials Project, space group P3m1, with 123 atoms in its primitive cell), went uncalculated, so the energy above the hull may be too low.", "The magnetic order is undecided, since the runs disagree on how the lowest states rank.", "Against the structure on which the magnetic orders were first compared, the lowest one's relaxation strains the crystal by up to 2.0% and shifts atoms by up to 0.08 Å.", "The crystal comes out as a metal with its U, which suits insulators: a U favours moments, and an order of charges or orbitals that would open a gap can be missed."]}, "run_times": {"this_property": ["HSE06 single point with band energies (28 atoms, 75 k-points, bands at 13 k-points, spin-polarised): 52 min on 16 vCPUs (AMD EPYC).", "HSE06 single point with band energies (28 atoms, 75 k-points, bands at 13 k-points, spin-polarised): 25 min on 32 vCPUs (AMD EPYC).", "PBEsol+U single point, 2 runs (28 atoms, 8 k-points, spin-polarised): 10 to 25 s each on 4 vCPUs (AMD EPYC).", "PBEsol+U search for the lowest filling of the orbitals (28 atoms, 8 k-points, spin-polarised, light settings): 4.8 min on 4 vCPUs (AMD EPYC).", "Together these used 27 vCPU-hours."]}}